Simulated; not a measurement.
{"formula": "Li2CuTaSe4", "space_group": "P-42m", "property": "effective masses", "method": {"name": "r²SCAN+rVV10 without spin–orbit coupling or phonons, as the bare bands' conductivity masses, averaged over each edge's carriers at 300 K", "program": "The DFT code and BoltzTraP2 26.3.1", "known_error": "In our tests against HSE06 with spin–orbit coupling, r²SCAN's mean masses were 8% off for the electrons of 12 semiconductors and 13% off for the holes of nine, which were mostly too light."}, "notes": ["A carrier's mass is the harmonic mean over directions.", "The distance to the next band is the least at one k-point, among the states within 0.1 eV of the edge.", "Spin–orbit coupling on its heavy atoms can change the masses markedly.", "The remaining notes are on the crystal's structure and ground state.", "r²SCAN+rVV10 puts Cu's and Ag's filled d levels too high, so such a compound's gap is typically 0.6 to 1.1 eV too narrow, and can close."], "caution": "Some of these results are doubtful; see the notes after them.", "structure": {"cell": {"a": 6.168, "c": 5.592}, "sites": [["Li", "2e", 0.5, 0, 0], ["Cu", "1b", 0.5, 0.5, 0.5], ["Ta", "1d", 0.5, 0.5, 0], ["Se", "4n", 0.2727, 0.2727, 0.247]], "relaxed_in": "r²SCAN+rVV10", "starting_structure": "a calculated one from the Open Quantum Materials Database"}, "values": {"electron_mass_mₑ": 0.92, "electron_masses_by_direction_mₑ": {"in the ab plane": 0.8, "along c": 1.3}, "electron_density_of_states_mass_mₑ": 0.92, "effective_density_of_conduction_states_at_300_K_per_cm3": 2.2e+19, "conduction_bottom_at": "Z", "distance_to_the_next_conduction_band_eV": 0.46, "hole_mass_mₑ": 1.6, "hole_masses_by_direction_mₑ": {"in the ab plane": 2.0, "along c": 1.2}, "hole_density_of_states_mass_mₑ": 4.5, "effective_density_of_valence_states_at_300_K_per_cm3": 2.4e+20, "valence_top_at": "R", "distance_to_the_next_valence_band_eV": 0.0}, "ground_state": {"method": "r²SCAN+rVV10", "program": "dft", "energy_above_hull_meV_per_atom": 38, "magnetic_order": "none"}, "notes_on_the_results": {"notes": ["With spin–orbit coupling the valence top is at A, so the holes' masses may differ from these."]}, "run_times": {"this_property": ["r²SCAN+rVV10 single point with band energies (8 atoms, 48 k-points, bands at 36 k-points): 20 s on 4 vCPUs (Intel Xeon).", "r²SCAN+rVV10 single point with band energies, 4 runs (8 atoms, 48 k-points): from 9 s (bands at 180 k-points) to 19 s (bands at 320 k-points) on 16 vCPUs, summing to 53 s.", "BoltzTraP2, band interpolation and Boltzmann transport (8 atoms, 5 bands, 420 irreducible k-points): 5 s on 4 vCPUs (AMD EPYC).", "Together these used 16 vCPU-minutes."]}}